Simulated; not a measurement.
{"material": "amorphous SiO₂/largely crystalline HfO₂ with an oxide layer of 50% Al and 50% Dy, at 3.6×10¹⁴ cations/cm²", "family": "thinner and thicker dipole layers between amorphous silica and largely crystalline hafnia", "design": {"dopant": "Al", "codopant": "Dy", "share": 50, "cations": 4}, "added_cations_1e14_per_cm2": {"Al": 1.81, "Dy": 1.81}, "method": "Learned potentials made this structure. NEP89 quenched the two films, and PET-MAD relaxed them, and then, with every mass set to 25 u, melted the middle of the stack at 5000 K, held it at 3200 K for 4.5 ps, cooled it to 1400 K in 9 ps and then to 100 K, and relaxed it. r²SCAN in our DFT code at 500 eV (PAW, Γ point, dipole correction) then relaxed it for up to 12 steps, towards 0.12 eV/Å. Atoms tagged 0 stayed where the potentials put them, and those tagged 2 moved as one body. The undoped stacks' and crystalline oxides' values were calculated beforehand in our DFT code, with the same PAW files. A threshold shift is the vacuum step of a blank, which is the same stack with a layer of HfO₂, less this stack's. The learned potential is poor for open 4f shells, so it melted Y in place of Dy, and only the DFT relaxation tells the two apart. There Dy is trivalent, with its 4f electrons held in the core, so their levels are left out of the gap. The blank's layer has as many cations as this one. What HSE06 adds to the blank is taken from a blank with eight. No cell was tested for whether bonds still join the silica to the hafnia.", "check_against_measurements": "At this dose the method failed its check. With La, Al and Y, mean shifts from the blank were 0.165 V off, where predicting no shift gives 0.166, though the three came out in the measured order. From the stack with no layer, which wasn't the check's zero, they were 0.05 V off. The measured values were interpolated or scaled from other doses, and the other elements and quantities are unchecked at this one. Measured with Al alone, in other stacks: +40 mV for each 10¹⁴/cm² (Suarez-Segovia et al., IEEE Electron Device Letters), and +0.12 V for 0.56 nm of its oxide (Zheng et al., IEEE Transactions on Electron Devices, 2022). Measured with Dy alone, in other stacks: about −0.25 V from a 1 nm cap, of which an unknown share reached the interface (Van Elshocht et al., Journal of Vacuum Science and Technology B 27, 209, 2009).", "limits": "There is no silicon channel, gate metal or fixed charge, and the layer was put at the interface by hand. The potentials have no explicit long-range electrostatics. PET-MAD's energies favour large dipoles more than r²SCAN's do, so it probably exaggerates differences between layers. The slab's free faces can set its gap. The melt's height is fixed by an assumed volume for each oxide, which the added thickness mostly repeats.", "note": "This is one small glass. Its step scatters from glass to glass by 0.6 to 1.2 V, depending on the layer, so only the mean of many is a prediction. A state's shares are as our DFT code divides it among the atoms, and another division would give other shares.", "caution": "Some of these results are doubtful; see the notes after them.", "zero_of_the_shifts": "The blank only adds HfO₂ to HfO₂, which should shift nothing, yet its vacuum step lies 0.21 ± 0.05 V from that of the stack with no layer, for an unknown cause. So the zero of these shifts is unsure by about that much, and those from the blank were mostly more negative than the measured ones. This layer's mean shift is negative from the blank and positive from the stack with no layer, so the calculation doesn't show which way it moves a threshold.", "threshold_shift_of_all_cells_V": {"mean": -0.112, "standard_error": 0.088, "cells": 124, "mean_from_the_stack_with_no_layer": 0.103}, "r2SCAN": {"vacuum_step_hafnia_less_silica_eV": -0.419, "slab_gap_eV": 4.337, "highest_filled_state_shares": {"O": 0.95, "Si": 0.0, "Hf": 0.05, "Dy": 0.0, "Al": 0.0}, "lowest_empty_state_shares": {"O": 0.69, "Si": 0.24, "Hf": 0.03, "Dy": 0.03, "Al": 0.01}, "threshold_shift_V": -1.475, "largest_force_left_eV_per_angstrom": 0.105, "dopants": {"Al": {"effective_coordination_number": 3.85, "oxygen_bond_angstrom": 1.764, "share_of_its_oxygens_on_Si": 0.75, "share_of_its_oxygens_on_Hf": 0.25}, "Dy": {"effective_coordination_number": 3.87, "oxygen_bond_angstrom": 2.174, "share_of_its_oxygens_on_Si": 0.44, "share_of_its_oxygens_on_Hf": 0.56}}, "Si_O_Si_bridges": 43, "oxygens_on_one_Si": 10, "O_O_bonds": 0}, "structure_from_the_learned_potentials": {"cell_angstrom": [10.5, 10.5, 28.0], "elements": "O O O Si O Si O Si O O O Si Si O Si O Si O O Si O O O Si Si O O O Si Si O Si O Si O Si O Si O Si O O Si O Si O O O O Si O O O O O O O O O O Si O Si O Si O O O O O Si O O O O O Hf O Hf Hf Hf Hf O O O O Hf O O Hf O O Hf O O Hf O O Hf O O O Hf O O O O Hf O Hf Hf O O O Hf O Hf O Hf O Hf O O Hf O O O O O O O O O O Hf Hf O Hf O Hf O O Hf O O O O Dy O Al O O Al Dy", "tags": "0001011001011100000101101101110001101010100110110100101011000011010100011111211122112121222222122211211121212212221112121112222121121121221221121111111111", "positions_angstrom": [[5.747, 2.725, 7.793], [1.735, 3.892, 5.824], [0.318, 4.396, 7.97], [6.118, 3.235, 9.272], [6.294, 5.914, 7.653], [3.514, 3.749, 10.836], [2.272, 4.01, 9.845], [0.259, 4.372, 6.343], [9.318, 0.576, 5.562], [9.037, 7.18, 11.993], [5.131, 6.697, 5.557], [10.102, 8.422, 11.779], [0.889, 4.749, 9.424], [0.721, 2.425, 11.997], [8.843, 1.992, 6.222], [10.344, 5.91, 5.94], [7.461, 5.685, 8.755], [9.013, 8.357, 6.202], [1.593, 8.544, 7.926], [5.225, 8.921, 11.812], [6.5, 4.325, 5.602], [5.263, 8.779, 10.189], [9.326, 9.767, 12.068], [5.953, 2.95, 6.204], [1.388, 7.92, 9.41], [6.524, 8.026, 12.236], [3.918, 0.04, 8.789], [10.214, 4.205, 10.409], [7.473, 6.759, 11.709], [4.059, 8.908, 9.145], [9.634, 3.344, 5.732], [9.035, 6.769, 6.404], [1.346, 0.962, 8.595], [1.289, 1.692, 13.344], [5.886, 2.477, 12.662], [6.416, 5.857, 6.023], [0.168, 8.53, 10.25], [2.049, 9.017, 6.444], [6.278, 1.887, 10.209], [10.226, 0.905, 8.625], [7.252, 6.539, 10.103], [4.352, 7.884, 7.896], [3.193, 3.701, 6.552], [1.196, 6.324, 9.455], [2.529, 4.24, 13.715], [0.735, 9.336, 5.586], [2.803, 8.375, 10.041], [4.928, 4.104, 10.026], [9.304, 1.963, 7.791], [5.223, 1.621, 11.472], [8.743, 6.346, 7.977], [9.842, 10.011, 7.899], [0.109, 1.888, 14.467], [4.4, 3.028, 5.639], [5.599, 0.079, 11.924], [3.531, 5.275, 7.033], [3.736, 2.122, 11.11], [3.254, 4.535, 12.241], [7.236, 1.981, 5.887], [2.794, 10.474, 6.551], [9.833, 9.723, 6.299], [7.792, 6.409, 5.449], [9.925, 2.787, 11.135], [8.558, 2.883, 12.049], [3.943, 6.858, 6.659], [9.72, 1.435, 10.143], [7.516, 4.09, 9.072], [0.848, 8.147, 12.818], [2.828, 7.73, 5.846], [3.059, 2.506, 7.674], [2.815, 0.906, 7.904], [3.884, 8.702, 12.624], [2.076, 8.946, 15.022], [5.318, 10.425, 15.278], [10.402, 5.938, 16.506], [2.548, 2.609, 13.843], [0.689, 5.579, 22.121], [4.836, 5.282, 17.586], [0.058, 4.144, 15.623], [0.872, 1.925, 18.318], [2.44, 8.244, 21.016], [7.688, 5.58, 22.121], [6.811, 3.62, 14.708], [10.404, 0.684, 17.218], [7.689, 6.832, 20.537], [7.315, 1.396, 16.742], [9.438, 8.243, 21.019], [5.974, 2.798, 18.902], [7.686, 4.108, 20.733], [5.935, 2.992, 21.023], [0.687, 9.358, 20.733], [9.437, 4.432, 22.548], [7.69, 0.328, 22.127], [7.686, 1.581, 20.545], [9.043, 3.115, 16.248], [0.688, 0.327, 22.127], [5.943, 9.68, 22.548], [2.438, 4.43, 22.55], [3.353, 4.16, 16.926], [2.713, 2.916, 18.857], [7.691, 9.361, 20.73], [5.882, 7.767, 18.885], [7.641, 6.912, 18.301], [7.682, 1.044, 14.168], [5.933, 1.624, 22.499], [0.971, 4.734, 13.885], [2.436, 6.872, 22.489], [0.687, 6.842, 18.308], [5.938, 6.875, 22.491], [4.187, 5.58, 22.119], [6.076, 1.846, 15.219], [4.185, 4.106, 20.731], [9.436, 9.679, 22.551], [9.44, 1.622, 22.499], [2.377, 9.302, 16.984], [9.4, 7.629, 18.907], [5.818, 9.266, 16.75], [2.435, 1.62, 22.502], [9.193, 0.908, 15.608], [5.935, 4.434, 22.545], [4.388, 1.562, 18.453], [7.386, 8.044, 16.698], [5.356, 10.403, 18.25], [2.436, 2.989, 21.026], [0.688, 6.831, 20.536], [4.188, 6.832, 20.536], [2.44, 9.678, 22.546], [1.828, 0.261, 12.964], [9.44, 6.873, 22.493], [4.505, 2.48, 16.591], [2.376, 8.112, 18.853], [0.688, 1.58, 20.544], [2.334, 5.67, 18.004], [4.093, 8.191, 16.868], [9.436, 2.992, 21.025], [4.078, 6.833, 18.441], [4.185, 1.581, 20.544], [5.941, 8.244, 21.017], [7.743, 5.031, 17.879], [4.19, 0.327, 22.126], [4.193, 9.36, 20.732], [9.582, 2.868, 18.906], [7.826, 3.091, 17.968], [0.688, 4.107, 20.734], [1.35, 3.291, 16.786], [7.134, 5.381, 12.433], [0.656, 8.368, 17.067], [7.894, 0.694, 12.13], [2.527, 0.551, 17.902], [7.14, 3.764, 13.024], [3.288, 4.791, 15.034], [9.419, 9.567, 15.071], [2.32, 9.149, 13.282], [0.036, 7.879, 15.034]]}, "structure_after_r2SCAN": {"cell_angstrom": [10.5, 10.5, 28.0], "elements": "O O O Si O Si O Si O O O Si Si O Si O Si O O Si O O O Si Si O O O Si Si O Si O Si O Si O Si O Si O O Si O Si O O O O Si O O O O O O O O O O Si O Si O Si O O O O O Si O O O O O Hf O Hf Hf Hf Hf O O O O Hf O O Hf O O Hf O O Hf O O Hf O O O Hf O O O O Hf O Hf Hf O O O Hf O Hf O Hf O Hf O O Hf O O O O O O O O O O Hf Hf O Hf O Hf O O Hf O O O O Dy O Al O O Al Dy", "tags": "0001011001011100000101101101110001101010100110110100101011000011010100011111211122112121222222122211211121212212221112121112222121121121221221121111111111", "positions_angstrom": [[5.747, 2.725, 7.793], [1.735, 3.892, 5.824], [0.318, 4.396, 7.97], [6.181, 3.196, 9.257], [6.294, 5.914, 7.653], [3.66, 3.711, 10.781], [2.381, 3.956, 9.828], [0.259, 4.372, 6.343], [9.318, 0.576, 5.562], [9.211, 7.062, 11.976], [5.131, 6.697, 5.557], [10.275, 8.305, 11.816], [1.005, 4.712, 9.398], [0.968, 2.319, 11.881], [8.843, 1.992, 6.222], [10.344, 5.91, 5.94], [7.461, 5.685, 8.755], [9.013, 8.357, 6.202], [1.593, 8.544, 7.926], [5.447, 8.882, 11.731], [6.5, 4.325, 5.602], [5.403, 8.801, 10.101], [9.536, 9.67, 12.079], [5.953, 2.95, 6.204], [1.485, 7.876, 9.399], [6.746, 8.008, 12.168], [3.918, 0.04, 8.789], [10.364, 4.175, 10.42], [7.639, 6.68, 11.724], [4.127, 8.922, 9.142], [9.634, 3.344, 5.732], [9.035, 6.769, 6.404], [1.346, 0.962, 8.595], [1.677, 1.58, 13.162], [6.169, 2.408, 12.631], [6.416, 5.857, 6.023], [0.26, 8.415, 10.256], [2.049, 9.017, 6.444], [6.416, 1.85, 10.159], [10.226, 0.905, 8.625], [7.318, 6.49, 10.13], [4.352, 7.884, 7.896], [3.193, 3.701, 6.552], [1.368, 6.273, 9.382], [2.983, 4.105, 13.664], [0.735, 9.336, 5.586], [2.885, 8.37, 10.034], [5.024, 4.107, 9.959], [9.304, 1.963, 7.791], [5.422, 1.592, 11.473], [8.743, 6.346, 7.977], [9.842, 10.011, 7.899], [0.636, 1.773, 14.391], [4.4, 3.028, 5.639], [5.795, 0.036, 11.892], [3.531, 5.275, 7.033], [3.939, 2.095, 11.072], [3.544, 4.535, 12.17], [7.236, 1.981, 5.887], [2.794, 10.474, 6.551], [9.833, 9.723, 6.299], [7.792, 6.409, 5.449], [10.117, 2.751, 11.141], [8.792, 2.849, 12.074], [3.943, 6.858, 6.659], [9.766, 1.405, 10.154], [7.516, 4.09, 9.072], [1.068, 8.008, 12.794], [2.828, 7.73, 5.846], [3.059, 2.506, 7.674], [2.815, 0.906, 7.904], [4.117, 8.555, 12.498], [2.599, 8.743, 14.883], [6.073, 10.045, 15.181], [11.069, 5.644, 16.59], [2.967, 2.47, 13.601], [1.564, 5.184, 22.002], [5.606, 4.881, 17.413], [0.689, 3.868, 15.658], [1.666, 1.532, 18.197], [3.315, 7.848, 20.897], [8.563, 5.185, 22.002], [7.239, 3.376, 14.732], [11.091, 0.445, 17.042], [8.564, 6.437, 20.418], [8.034, 1.065, 16.678], [10.313, 7.848, 20.9], [6.755, 2.385, 18.79], [8.561, 3.713, 20.614], [6.81, 2.597, 20.904], [1.562, 8.963, 20.614], [10.312, 4.037, 22.429], [8.564, -0.068, 22.008], [8.561, 1.186, 20.426], [9.618, 2.898, 16.174], [1.563, -0.069, 22.008], [6.818, 9.285, 22.429], [3.313, 4.035, 22.431], [4.064, 3.797, 16.845], [3.528, 2.529, 18.736], [8.566, 8.966, 20.61], [6.749, 7.393, 18.716], [8.535, 6.569, 18.187], [8.271, 0.89, 14.046], [6.808, 1.229, 22.38], [1.458, 4.636, 13.923], [3.311, 6.477, 22.369], [1.544, 6.528, 18.25], [6.813, 6.48, 22.372], [5.062, 5.184, 22.0], [6.728, 1.528, 15.222], [5.06, 3.711, 20.612], [10.311, 9.283, 22.432], [10.314, 1.227, 22.38], [3.231, 8.931, 16.79], [10.263, 7.344, 18.816], [6.653, 8.84, 16.587], [3.31, 1.225, 22.382], [9.81, 0.678, 15.508], [6.81, 4.039, 22.426], [5.167, 1.151, 18.35], [8.262, 7.616, 16.515], [6.088, 9.971, 18.058], [3.311, 2.594, 20.906], [1.563, 6.436, 20.416], [5.063, 6.437, 20.416], [3.315, 9.282, 22.427], [2.136, 0.121, 12.767], [10.315, 6.478, 22.374], [5.153, 2.081, 16.509], [3.275, 7.757, 18.72], [1.563, 1.184, 20.424], [3.143, 5.304, 17.954], [4.922, 7.764, 16.661], [10.311, 2.596, 20.905], [4.937, 6.452, 18.3], [5.06, 1.186, 20.424], [6.816, 7.848, 20.897], [8.502, 4.675, 17.909], [5.065, -0.068, 22.007], [5.068, 8.964, 20.613], [10.423, 2.52, 18.805], [8.611, 2.742, 17.962], [1.563, 3.711, 20.614], [2.039, 2.963, 16.717], [7.304, 5.318, 12.486], [1.499, 8.058, 17.001], [8.137, 0.63, 12.01], [3.285, 0.154, 17.753], [7.414, 3.685, 13.058], [3.853, 4.489, 14.965], [9.962, 9.339, 14.995], [2.568, 9.003, 13.152], [0.538, 7.627, 15.107]]}, "notes_on_the_results": {"known_limit": "Where our DFT code holds a lanthanide's 4f shell in the core, it uses pslibrary's PAW files with an added f projector. That projector was set by agreement with VASP, so a repeat in VASP isn't wholly independent. "}, "run_times": ["melt and quench of 2 cells with the learned potential PET-MAD, 64 runs (154 atoms): 1,965 to 4,939 s each on 4 vCPUs (AMD EPYC, Intel Xeon).", "r²SCAN relaxation in our DFT code, 126 runs (154 atoms): 100 to 594 s each on 16 vCPUs (AMD EPYC, Intel Xeon).", "HSE06 single point in our DFT code, 4 runs (154 atoms): 413 to 609 s each on 16 vCPUs (AMD EPYC)."]}